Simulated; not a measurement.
{"formula": "SrNiAuP", "space_group": "P4/nmm", "property": "orbital make-up of the electronic states", "method": {"name": "r²SCAN, with Löwdin's projections of the states", "program": "our DFT code", "known_error": "In our tests on 61 crystals, our DFT code and VASP agreed within 0.05 eV on a centre and 1 point on a share nine times in ten, but another choice of orbitals often changes a share by 10 to 60% of itself, and typically moves a centre by 0.1 eV, or by 0.3 for an early metal's d and 0.7 for a metal's p."}, "notes": ["Our DFT code projects the states on free atoms' orbitals, made orthogonal by Löwdin's method, and our own script averages over energy, so counts and shares are approximate.", "A shell's centre is the mean energy of the middle 80% of its filled states, over all its element's atoms, and its marks are the means around their 10% and 90% points. Its count includes its share of the bonds, so a formally empty shell has one too.", "Energies are from the Fermi level, and states are counted down to −12 eV, or −17 for P 3p. A shell may have gaps between its marks, so its centre is a mean and needn't be a level. Weight in a distant band can pull a mark far out, and the centre too.", "Densities of states are of both spins, and are converged to about 5%, except beside narrow peaks and in dips. Those at the Fermi level are averaged over about 0.1 eV, so beside a steep edge they take in its tail.", "The rest of the states lies in shells that aren't named, such as most elements' outer s, or in no orbital, as between the atoms. Most metals' empty p shells aren't projected on, so their neighbours' counts and shares take in part of that weight.", "The empty d shell of Sr is projected on for the shares, and not for the counts.", "The d shell of Sr is wide enough to take in part of the neighbours' states, so its weight at the Fermi level can be too high.", "These states are calculated without spin–orbit coupling, which would split Au 5d."], "values": {"filled_shells": {"Ni 3d": {"electrons_per_atom": 8.9, "centre_eV": -2.4, "lower_mark_eV": -4.4, "upper_mark_eV": -0.7}, "Au 5d": {"electrons_per_atom": 9.8, "centre_eV": -4.47, "lower_mark_eV": -5.9, "upper_mark_eV": -3.0}, "P 3p": {"electrons_per_atom": 4.2, "centre_eV": -3.93, "lower_mark_eV": -5.7, "upper_mark_eV": -0.8}}, "states_at_the_fermi_level_per_eV_per_atom": 0.49, "mean_states_per_eV_per_atom_in_ranges_from_the_fermi_level": {"−1.5 to 0 eV": 0.52, "−0.3 to 0 eV": 0.69, "0 to 0.3 eV": 0.43, "0 to 1.5 eV": 0.4}, "shares_at_the_fermi_level_percent": {"Ni 3d": 41, "P 3p": 24, "Sr 4d": 16, "Au 5d": 2, "the rest": 17}, "states_at_the_fermi_level_per_eV_per_atom_of_its_element": {"Sr 4d": 0.32, "Ni 3d": 0.8, "Au 5d": 0.043, "P 3p": 0.48}}, "structure": {"origin_choice": 2, "cell": {"a": 3.871, "c": 10.669}, "sites": [["Sr", "2c", 0.25, 0.25, 0.2514], ["Ni", "2a", 0.75, 0.25, 0], ["Au", "2b", 0.75, 0.25, 0.5], ["P", "2c", 0.25, 0.25, 0.892]], "relaxed_in": "r²SCAN", "starting_structure": "a calculated one from the Alexandria database"}, "ground_state": {"method": "r²SCAN", "program": "our DFT code", "energy_above_hull_meV_per_atom": 73, "magnetic_order": "none"}, "notes_on_the_results": {"notes": ["Within 1.5 eV of the Fermi level the density of states, per eV and atom and averaged over about 0.1 eV, is highest (0.83) at −0.60 eV. It stays above half of that from −0.78 to +0.68 eV. Within 1.5 eV of the Fermi level it is lowest (0.20) at −1.15 eV."]}, "run_times": {"this_property": ["Our DFT code, r²SCAN single point with density of states, 2 runs (8 atoms, 324 k-points, 1,734-point k-mesh for the density of states): 10 to 14 s each on 16 vCPUs (AMD EPYC).", "Of these, the runs added for the analysis of the shells (methods run: r²SCAN) used 2.7 vCPU-minutes.", "Of these, the runs added for the analysis of the Fermi level (methods run: r²SCAN) used 3.7 vCPU-minutes.", "A calculation may also rest on runs that weren't added for it."]}}